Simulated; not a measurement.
{"formula": "C7H6BFO2", "space_group": "P-1", "property": "effective masses", "method": {"name": "r²SCAN+rVV10 without spin–orbit coupling or phonons, as the bare bands' conductivity masses, averaged over each edge's carriers at 300 K", "program": "The DFT code and BoltzTraP2 26.3.1"}, "notes": ["A carrier's mass is the harmonic mean over directions.", "The distance to the next band is the least at one k-point, among the states within 0.1 eV of the edge.", "Coordinates of k are in the reciprocal axes of the conventional cell.", "The remaining notes are on the crystal's structure and ground state.", "In a crystal of molecules, the gap in r²SCAN+rVV10 was typically 35 to 45% narrower than by G₀W₀ in our tests."], "structure": {"cell": {"a": 3.778, "b": 6.251, "c": 13.835, "alpha": 97.7, "beta": 92.81, "gamma": 100.65}, "sites": [["C", "2i", 0.0126, 0.1666, 0.1084], ["C", "2i", 0.0273, 0.6201, 0.3108], ["C", "2i", 0.0684, 0.7303, 0.7933], ["C", "2i", 0.0737, 0.496, 0.2222], ["C", "2i", 0.1573, 0.481, 0.6181], ["C", "2i", 0.2511, 0.8366, 0.7232], ["C", "2i", 0.2894, 0.7063, 0.6369], ["H", "2i", 0.1352, 0.7956, 0.3256], ["H", "2i", 0.1649, 0.0349, 0.1127], ["H", "2i", 0.2016, 0.3892, 0.5492], ["H", "2i", 0.2319, 0.8988, 0.9399], ["H", "2i", 0.3583, 1.0118, 0.7349], ["H", "2i", 0.4248, 0.2945, 0.9565], ["B", "2i", 0.2711, 0.5405, 0.1296], ["O", "2i", 0.2266, 0.3416, 0.0664], ["O", "2i", 0.4615, 0.7283, 0.1055], ["F", "2i", 0.4646, 0.8043, 0.5668]], "relaxed_in": "r²SCAN+rVV10", "starting_structure": "a measured one from the Crystallography Open Database"}, "values": {"electron_mass_mₑ": 3.2, "electron_masses_by_direction_mₑ": {"along b": 1.4, "at 5° from the normal to the bc plane": 5.1, "normal to the ab plane": 41}, "electron_density_of_states_mass_mₑ": 4.0, "effective_density_of_conduction_states_at_300_K_per_cm3": 2e+20, "conduction_bottom_at": "zone-boundary point k = (0.5, −0.5, 0.5)", "distance_to_the_next_conduction_band_eV": 0.03, "hole_mass_mₑ": 3.2, "hole_masses_by_direction_mₑ": {"at 3° from a": 1.3, "at 14° from b": 11, "at 7° from the normal to the ab plane": 15}, "hole_density_of_states_mass_mₑ": 3.8, "effective_density_of_valence_states_at_300_K_per_cm3": 1.8e+20, "valence_top_at": "zone-boundary point k = (0, 0.5, 0)", "distance_to_the_next_valence_band_eV": 0.04}, "ground_state": {"method": "r²SCAN+rVV10", "program": "dft", "energy_above_hull_meV_per_atom": 257, "magnetic_order": "none"}, "notes_on_the_results": {"notes": ["The remaining notes are on the crystal's structure and ground state.", "Its volume ends 5% smaller than in the measured structure from which it began. The calculation leaves out thermal and zero-point expansion."], "on_the_method": {"known_error": "We have no test on crystals of molecules or on bands as narrow as its electrons' and holes', whose masses depend strongly on the functional, and whose real carriers often hop as small polarons."}}, "run_times": {"this_property": ["r²SCAN+rVV10 single point with band energies, 5 runs (34 atoms, 32 k-points): from 8 s (bands at 100 k-points) to 19 s (bands at 320 k-points) on 16 vCPUs (AMD EPYC), summing to 61 s.", "BoltzTraP2, band interpolation and Boltzmann transport (34 atoms, 7 bands, 516 irreducible k-points): 8 s on 4 vCPUs (AMD EPYC).", "Together these used 17 vCPU-minutes."]}}